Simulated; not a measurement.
{"formula": "TeOF2", "space_group": "Pca2_1", "property": "Bader charges", "method": {"name": "r²SCAN+rVV10, with Bader's analysis of the density", "program": "our DFT code", "known_error": "In our tests on over 100 crystals, our DFT code's and VASP's mean charges of an element differed by 0.01 e in the median, and by about 0.3 e at most, in perchlorates, where our DFT code's match a calculation with all the electrons."}, "notes": ["Sites are numbered by element in the order of the structure's list, and are given only where an element's atoms differ by 0.05 e or more.", "A Bader charge is not an oxidation state: in a salt it's usually smaller, and in an alloy it also counts how the atoms share the space.", "Our own script averages the atoms' charges, and gives any maximum of the density on a bond between two like atoms of a non-metal or metalloid to those atoms.", "The values leave out spin–orbit coupling.", "The remaining notes are on the crystal's structure and ground state.", "The gap of a halide in r²SCAN+rVV10 is typically 25 to 35% too narrow, by our tests."], "caution": "The crystal's structure or ground state is in some doubt; see the notes after the results.", "structure": {"cell": {"a": 5.819, "b": 7.751, "c": 5.6}, "sites": [["Te", "4a", 0.0346, 0.1827, 0], ["O", "4a", 0.2264, 0.0908, 0.3183], ["F", "4a", 0.1, 0.727, 0.2075], ["F", "4a", 0.1692, 0.399, 0.0423]], "relaxed_in": "r²SCAN+rVV10", "starting_structure": "a guess, made by putting other elements into another crystal's structure, and relaxing or resizing it with learned potentials"}, "values": {"mean_charges_e": {"Te": 2.62, "O": -1.23, "F": -0.69}, "charges_of_unlike_sites_e": {"F1": -0.72, "F2": -0.67}, "mean_basin_volumes_Å3": {"Te": 16.1, "O": 14.3, "F": 16.1}}, "ground_state": {"method": "r²SCAN+rVV10", "program": "our DFT code", "energy_above_hull_meV_per_atom": 69, "magnetic_order": "none"}, "notes_on_the_results": {"notes": ["The remaining notes are on the crystal's structure and ground state.", "The crystal lies 69 meV per atom above another structure of this formula, a measured one (COD 1521091) in space group P2_1."]}, "run_times": {"this_property": ["Our DFT code, r²SCAN+rVV10 single point with Bader charges (16 atoms, 150 k-points): 63 s on 4 vCPUs (Intel Xeon)."]}}